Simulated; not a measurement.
{"formula": "Ti6ZnSn", "space_group": "P-6m2", "property": "magnetic ordering temperature, exchange couplings and magnons", "method": {"name": "r²SCAN linear response, with a classical Monte Carlo", "program": "The DFT code and UppASD 6.0.2"}, "notes": ["The spins are turned slightly, with all the electrons free to relax, and the energy is mapped on E = −Σ J e·e over pairs of unit vectors, so a positive J favours parallel spins.", "The model leaves out anisotropy, which can hold a collinear order against a small gain.", "The Curie–Weiss temperature is much rougher than an ordering temperature, and can have the wrong sign where couplings compete.", "A coupling's neighbours are the number of such pairs that an atom of its first site has, on average.", "An element's sites are numbered as they come in the structure.", "The values leave out spin–orbit coupling."], "caution": "Some of these results are doubtful; see the notes after them.", "values": {"curie_temperature_K": null, "mean_field_temperature_K": null, "curie_weiss_temperature_K": -405, "model_keeps_the_order": false, "magnon_bandwidth_meV": null, "mean_spins_with_what_they_induce_μB": {"Ti1": 0.42, "Ti2": 0.44}, "chief_couplings": [{"pair": "Ti2–Ti2", "distance_Å": 2.86, "neighbours": 2, "spins": "parallel", "J_meV": -7.64}, {"pair": "Ti2–Ti2", "distance_Å": 2.93, "neighbours": 2, "spins": "parallel", "J_meV": -1.46}, {"pair": "Ti2–Ti2", "distance_Å": 5.79, "neighbours": 2, "spins": "parallel", "J_meV": -2.76}, {"pair": "Ti2–Ti2", "distance_Å": 5.79, "neighbours": 4, "spins": "parallel", "J_meV": -0.41}, {"pair": "Ti1–Ti1", "distance_Å": 2.89, "neighbours": 2, "spins": "parallel", "J_meV": -6.4}, {"pair": "Ti1–Ti1", "distance_Å": 2.89, "neighbours": 2, "spins": "parallel", "J_meV": -0.11}, {"pair": "Ti1–Ti1", "distance_Å": 5.54, "neighbours": 8, "spins": "parallel", "J_meV": -1.12}, {"pair": "Ti1–Ti2", "distance_Å": 2.9, "neighbours": 4, "spins": "opposed", "J_meV": -2.51}, {"pair": "Ti1–Ti2", "distance_Å": 4.08, "neighbours": 4, "spins": "opposed", "J_meV": -4.88}, {"pair": "Ti1–Ti2", "distance_Å": 4.11, "neighbours": 2, "spins": "opposed", "J_meV": -0.16}, {"pair": "Ti1–Ti2", "distance_Å": 5.0, "neighbours": 4, "spins": "opposed", "J_meV": -1.19}]}, "structure": {"cell": {"a": 5.79, "c": 4.725}, "sites": [["Ti", "3j", 0.4999, 0.5001, 0], ["Ti", "3k", 0.8354, 0.1646, 0.5], ["Zn", "1a", 0, 0, 0], ["Sn", "1d", "1/3", "2/3", 0.5]], "relaxed_in": "r²SCAN", "starting_structure": "a calculated one from the Alexandria database"}, "ground_state": {"method": "r²SCAN", "program": "dft", "energy_above_hull_meV_per_atom": 30, "magnetic_order": "ferrimagnetic", "kind_of_order_is_decided_in_this_method": false}, "notes_on_the_results": {"notes": ["In this calculation it is a metal.", "All of one atom's couplings add up to: Ti1 +20.3, Ti2 +16.8 meV. In such a sum each counts as positive where it favours this order. The model fades them out between 12 and 24 Å, and each sum is of the faded ones, though the chief couplings are given whole. Couplings that aren't listed change these sums markedly. In the model, parallel spins lie 62 meV per spin above this order, with the structure held.", "Cooled in UppASD, the model ends in a spiral or canted state, 4.2 meV per spin below this order. That gain is 31.0% of the cooled state's energy. In that state the Ti2–Ti2 pairs at 2.86 Å that are parallel in this order have a mean cosine of −0.50, and the Ti1–Ti2 pairs at 4.08 Å that are opposed in this order have a mean cosine of 0.00.", "In a classical Monte Carlo (UppASD) the cooled state orders at 61 K, against 104 K in mean field. Since that state isn't the collinear order that was calculated, neither of its temperatures is given as a value. Couplings from small turns may not hold so far from the calculated order, so they suggest only that turning some spins would lower it. Moments this small change their size as they turn, which the model leaves out, so the temperatures may be wrong by a factor of two or more. In a ferrimagnet the Curie–Weiss temperature describes only the susceptibility far above the transition, and says little about the transition itself.", "The response is on a k-mesh of 891 points, with a smearing of 0.1 eV.", "A metal's distant couplings converge slowly. In our test on 142 metals of up to 16 atoms, by the force theorem, a k-mesh 1.5 times as fine, with the couplings faded out by 36 Å, changed the mean-field temperature by a median 1%. It changed those stiffnesses and magnon speeds that we would give as values by a median 3%, and one in ten by over 14%, and it reversed the order's stability against small turns in 9 of the metals.", "The remaining notes are on the crystal's structure and ground state.", "DFT often gives a metal weak moments that the real one lacks, so this one's may not be real."]}, "run_times": {"this_property": ["r²SCAN single point (8 atoms, 150 k-points, spin-polarised, light settings): 13 s on 4 vCPUs (Intel Xeon).", "r²SCAN single point with exchange couplings (8 atoms, 891 k-points, spin-polarised): 48 min on 16 vCPUs (Intel Xeon).", "UppASD, classical Heisenberg Monte Carlo temperature scan with the model's ground state (6 spins and 7,536 couplings per cell, supercells of some thousands of spins): 10 min on 4 vCPUs (Intel Xeon).", "Together these used 14 vCPU-hours."]}}